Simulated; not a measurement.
{"formula": "CoGaTeO6", "space_group": "C2/c", "property": "band gap", "method": {"name": "HSE06, without phonons or spin–orbit coupling, but for the values that name the coupling", "program": "dft", "known_error": "In our tests on 44 magnetic insulators of 3d metals, HSE06 missed the measured gap, mostly an edge of absorption, by 0.7 eV on average, and was usually too wide."}, "notes": ["That is with the moments along c, and is only an estimate, since a magnet's band edges may be other states in the two methods.", "Coordinates of k are in the reciprocal axes of the conventional cell.", "The remaining notes are on the crystal's structure and ground state.", "The crystal's structure is within 0.1 Å of space group P-31c.", "r²SCAN+U can choose the wrong magnetic order, or give one to a crystal that really has none.", "With a U, an order of the d orbitals can distort a crystal far more than it really does."], "caution": "The crystal's structure or ground state is in some doubt; see the notes after the results.", "values": {"band_gap_eV": 2.32, "gap_type": "indirect, but nearly direct", "valence_top_at": "zone-boundary point k = (0.5, 0.5, 0)", "conduction_bottom_at": "zone-boundary point k = (0.5, 0.5, −0.5)", "least_direct_gap_eV": 2.33, "least_direct_gap_at": "zone-boundary point k = (0.5, 0.5, 0)", "band_gap_with_spin_orbit_eV": 2.32, "sizes_of_the_largest_moments_within_atomic_spheres_μB": {"Co": 3.17}}, "structure": {"cell": {"a": 4.971, "b": 8.689, "c": 8.707, "beta": 90.25}, "sites": [["Co", "4a", 0, 0, 0], ["Ga", "4e", 0, 0.3334, 0.25], ["Te", "4e", 0, 0.6663, 0.25], ["O", "8f", 0.1596, 0.4971, 0.8708], ["O", "8f", 0.1657, 0.1729, 0.8703], ["O", "8f", 0.1767, 0.1696, 0.3702]], "relaxed_in": "r²SCAN+U (U = 2.3 eV on Co)", "starting_structure": "a calculated one from the Alexandria database"}, "ground_state": {"method": "r²SCAN+U", "program": "dft", "energy_above_hull_meV_per_atom": 108, "band_gap_eV": 1.09, "band_gap_with_spin_orbit_eV": 1.09, "magnetic_order": "antiferromagnetic", "kind_of_order_is_decided_in_this_method": false}, "notes_on_the_results": {"notes": ["Spin–orbit coupling doesn't change the gap in r²SCAN+U on this structure, and so is taken not to change HSE06's.", "The remaining notes are on the crystal's structure and ground state.", "The crystal's relaxation began in space group P-31c with 18 atoms in the primitive cell, and didn't keep that symmetry.", "Another structure of this formula, one built by analogy with a form of GaCrTeO₆, in space group P4_2nm, lies 107 meV per atom below the crystal."]}, "run_times": {"this_property": ["HSE06 single point with band energies (18 atoms, 45 k-points, bands at 6 k-points, spin-polarised): 95 s on 16 vCPUs (AMD EPYC)."]}}